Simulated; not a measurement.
{"formula": "Y5Rh", "space_group": "C2/m", "property": "a calculation that gave no result", "of": {"calculation": "a calculation of field gradients", "settings": {"element": "Rh", "spin_orbit": false}}, "method": {"name": "a calculation of field gradients, for the crystal as relaxed in r²SCAN", "program": "dft"}, "notes": ["The remaining notes are on the crystal's structure and ground state.", "r²SCAN can give a metal moments that are too large, or that the real one lacks, and can choose the wrong order."], "structure": {"cell": {"a": 12.206, "b": 3.623, "c": 8.493, "beta": 111.86}, "sites": [["Y", "2a", 0, 0, 0], ["Y", "4i", 0.3306, 0, 0.2074], ["Y", "4i", 0.3718, 0, 0.6213], ["Rh", "2c", 0, 0, 0.5]], "relaxed_in": "r²SCAN", "starting_structure": "a calculated one from the Alexandria database"}, "ground_state": {"method": "r²SCAN", "program": "dft", "energy_above_hull_meV_per_atom": 86, "magnetic_order": "antiferromagnetic"}, "notes_on_the_results": {"notes": ["The electrons settled in another state when they were calculated again."]}, "run_times": {"this_calculation": ["r²SCAN single point with electric field gradients, 3 runs (12 atoms, spin-polarised): from 4.2 min to 17 min (both of those: 270 k-points) on 16 vCPUs (AMD EPYC), summing to 29 min."]}}